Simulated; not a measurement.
{"material": "amorphous Zr₆₅Si₁₉La₁₁Hf₅ oxide", "family": "amorphous high-κ oxides", "design": {"base": "Zr", "second": "La", "second_percent": 11, "third": "Hf", "third_percent": 5, "fourth": "Si", "fourth_percent": 19, "nitrogen": 0}, "nominal_atomic_percent": {"Hf": 1.7, "La": 3.74, "O": 66.04, "Si": 6.45, "Zr": 22.07}, "method": "One cell of this glass, which learned potentials quenched from the melt and DFT then relaxed. One cell's values scatter about the glass's. Springs kept the hot anions from pairing. So fast a quench leaves more disorder than a real glass has, and the composition may really crystallise or unmix. VASP then calculated the cells in r²SCAN+rVV10 at one k-point, without spin. A cell counts as relaxed if no force is over 0.15 eV/Å. A learned potential proposes how the ions follow a strain or a field, and directions in which it slides are pinned. That can leave one cell's modulus a fifth too high. The moduli are Voigt's averages, an upper bound. Neighbours are counted within 1.32 times the cation's usual distance to its three nearest anions, and their means are over the cations. The mean bond length averages each kind of bond's median. The formation energy is from the elements' crystals and molecules, whose runs had their own cutoff and k-meshes, with no correction. The electrons' responses are plain r²SCAN's. The spectrum is of independent electrons on a finer mesh, with the empty bands raised by HSE06's shift. Tauc's line is fitted where α is 30,000 to 200,000 per cm, and no gap is given where it ends well below the cells' lowest transitions. The index is at 633 nm, from ε∞ in a finite field, with that spectrum's dispersion.", "check_against_measurements": {"summary": "Against measurements on dense films and bulk glasses of oxides and oxynitrides, this method's mean error, and its root-mean-square error in a change, were: density 1% low and 5% (45 cases); Young's modulus 18% low and 21% (29 cases); index 1% high and 3% (34 cases); dielectric constant κ 3% low and 37% (76 cases); Tauc gap 13% low and 23% (31 cases, and 1 with no value). Over amorphous materials of all sorts, they were 1% high and 2% for 50 bond lengths, and 1% high and 13% for 53 coordination numbers. No formation energy or thermal conductivity was compared.", "properties": {"density": {"bar": "met", "least_change_taken_as_resolved": "12%"}, "Young's modulus": {"bar": "missed, with an error in a change of 21% (23% among films), against a bar of 11% and 64% for predicting no change", "least_change_taken_as_resolved": "26%"}, "refractive index": {"bar": "missed, with an error in a change of 4.1% among films, against a bar of 3.5% and 19% for predicting no change", "least_change_taken_as_resolved": "7%"}, "dielectric constant κ": {"bar": "missed, with an error in a change of 37% (45% among films), against a bar of 15% and 90% for predicting no change", "least_change_taken_as_resolved": "57%"}, "Tauc gap": {"bar": "missed, with an error in a change of 23%, against a bar of 9% and 39% for predicting no change", "least_change_taken_as_resolved": "26%"}, "mean bond length": {"bar": "missed, with an error in a change of 2.7% among films, against a bar of 2% and 22% for predicting no change", "least_change_taken_as_resolved": "4%"}, "mean coordination number": {"bar": "missed, with an error in a change of 13% (15% among films), against a bar of 10% and 69% for predicting no change", "least_change_taken_as_resolved": "17%"}}}, "known_limit": "In the comparison with measurements, five of nine films with much La or Zr had a calculated κ of 1.6 to 1.8 times the measured one, though two of LaLuO₃ had a third too little. So a rise in κ that comes from adding either may not be real.", "atoms_in_the_cell": {"Hf": 1, "La": 4, "O": 66, "Si": 7, "Zr": 22}, "density_g_per_cm3": 5.261, "youngs_modulus_gpa": 124.161, "mean_coordination": 6.235, "mean_bond_length_angstrom": 2.118, "formation_energy_ev_per_atom": -3.553, "static_dielectric_constant": 18.947, "refractive_index": 2.06, "tauc_gap_ev": 5.416, "bulk_modulus_gpa": 102.314, "shear_modulus_gpa": 47.837, "electronic_dielectric_constant": 4.118, "hse06_gap_between_levels_at_gamma_ev": 5.145, "failures": [], "structure_from_the_learned_potential": {"cubic_cell_side_angstrom": 10.833, "positions_angstrom": {"Hf": [[3.908, 10.475, 0.352]], "La": [[6.942, 8.518, 0.113], [6.487, 1.807, 9.558], [1.135, 5.557, 6.297], [10.5, 1.102, 7.456]], "O": [[10.72, 0.764, 9.798], [2.92, 3.831, 2.867], [4.194, 3.636, 10.789], [5.915, 8.152, 5.562], [3.652, 6.283, 6.457], [0.203, 3.155, 2.399], [10.54, 7.705, 2.387], [6.491, 10.782, 3.689], [10.376, 2.093, 5.082], [5.636, 4.78, 2.032], [6.809, 2.787, 1.127], [9.344, 3.955, 10.792], [3.511, 5.946, 1.121], [8.104, 8.335, 6.559], [3.192, 8.782, 4.584], [1.785, 7.706, 7.467], [1.938, 4.69, 8.54], [7.862, 6.588, 9.474], [0.724, 5.662, 0.774], [6.667, 5.61, 7.3], [10.678, 6.752, 9.363], [5.722, 5.505, 4.869], [10.344, 9.091, 10.715], [4.676, 5.4, 8.647], [4.515, 8.505, 0.408], [7.425, 2.286, 4.047], [1.784, 10.324, 6.567], [0.365, 0.433, 1.387], [1.048, 3.068, 10.498], [10.512, 9.349, 7.705], [5.747, 7.57, 8.698], [8.176, 4.489, 2.645], [6.331, 3.184, 6.338], [4.126, 9.322, 7.945], [2.552, 7.264, 9.948], [8.18, 9.184, 2.204], [3.781, 0.237, 2.169], [8.378, 7.418, 3.96], [9.219, 1.652, 2.518], [8.272, 6.753, 1.297], [5.726, 0.483, 7.733], [9.247, 6.194, 7.009], [4.238, 2.758, 7.871], [1.886, 1.68, 8.033], [4.815, 2.591, 4.097], [4.837, 7.502, 2.744], [8.267, 4.532, 5.293], [3.032, 3.878, 5.561], [7.032, 4.234, 9.255], [0.417, 8.1, 5.487], [1.941, 9.895, 10.603], [2.314, 8.073, 1.788], [4.302, 0.534, 5.68], [7.743, 9.334, 8.909], [9.677, 10.351, 4.3], [1.406, 10.159, 3.551], [7.457, 10.675, 6.101], [2.264, 6.376, 3.951], [5.984, 10.823, 0.47], [5.873, 5.857, 10.744], [2.214, 1.679, 4.182], [0.055, 4.976, 4.203], [10.242, 3.917, 7.915], [8.306, 2.079, 7.916], [3.844, 0.998, 9.732], [8.419, 1.039, 0.198]], "Si": [[0.978, 8.931, 6.808], [8.906, 7.721, 2.423], [0.421, 10.441, 10.789], [4.702, 4.932, 0.72], [3.215, 2.991, 4.207], [3.815, 7.509, 1.506], [6.325, 5.909, 8.988]], "Zr": [[0.114, 0.869, 3.51], [6.324, 9.34, 7.452], [10.118, 2.095, 0.59], [4.36, 7.148, 4.685], [1.269, 8.152, 3.692], [6.403, 3.989, 3.716], [7.632, 6.531, 5.706], [7.648, 4.792, 0.702], [1.308, 4.897, 2.569], [9.177, 7.814, 8.317], [9.477, 3.481, 3.901], [0.164, 4.728, 9.648], [2.796, 3.012, 9.357], [8.232, 3.991, 7.446], [7.292, 1.053, 1.936], [3.304, 10.726, 4.029], [4.727, 4.412, 6.823], [3.642, 7.31, 8.343], [6.218, 1.307, 5.535], [0.933, 7.608, 0.124], [3.508, 0.473, 7.625], [7.916, 9.541, 4.479]]}}, "structure_relaxed_by_dft": {"cubic_cell_side_angstrom": 10.802, "positions_angstrom": {"Hf": [[3.888, 10.438, 0.317]], "La": [[6.905, 8.484, 0.133], [6.474, 1.79, 9.553], [1.129, 5.556, 6.261], [10.467, 1.122, 7.412]], "O": [[10.682, 0.788, 9.766], [2.926, 3.808, 2.825], [4.203, 3.592, 10.779], [5.92, 8.159, 5.524], [3.649, 6.286, 6.441], [0.225, 3.134, 2.398], [10.521, 7.697, 2.362], [6.413, 10.744, 3.703], [10.352, 2.081, 5.084], [5.619, 4.767, 2.071], [6.778, 2.78, 1.14], [9.314, 3.94, 10.747], [3.479, 5.904, 1.14], [8.089, 8.31, 6.558], [3.193, 8.766, 4.567], [1.778, 7.696, 7.467], [1.936, 4.69, 8.498], [7.839, 6.552, 9.483], [0.699, 5.648, 0.767], [6.638, 5.596, 7.283], [10.652, 6.734, 9.324], [5.723, 5.517, 4.859], [10.266, 9.064, 10.657], [4.644, 5.371, 8.637], [4.486, 8.466, 0.366], [7.429, 2.247, 4.032], [1.783, 10.295, 6.549], [0.351, 0.404, 1.377], [1.067, 3.071, 10.48], [10.47, 9.338, 7.687], [5.732, 7.542, 8.681], [8.157, 4.46, 2.64], [6.308, 3.211, 6.252], [4.116, 9.306, 7.968], [2.538, 7.209, 9.949], [8.142, 9.165, 2.212], [3.725, 0.261, 2.111], [8.385, 7.398, 3.962], [9.206, 1.64, 2.514], [8.255, 6.731, 1.306], [5.714, 0.488, 7.703], [9.219, 6.163, 7.013], [4.229, 2.753, 7.823], [1.878, 1.686, 8.016], [4.813, 2.56, 4.069], [4.835, 7.492, 2.71], [8.251, 4.522, 5.269], [3.034, 3.889, 5.517], [7.012, 4.213, 9.233], [0.411, 8.07, 5.478], [1.906, 9.833, 10.545], [2.305, 8.059, 1.782], [4.29, 0.535, 5.667], [7.708, 9.305, 8.905], [9.65, 10.305, 4.284], [1.429, 10.136, 3.539], [7.466, 10.647, 6.098], [2.276, 6.361, 3.936], [5.954, 10.776, 0.474], [5.84, 5.825, 10.735], [2.225, 1.668, 4.174], [0.064, 4.972, 4.182], [10.212, 3.881, 7.889], [8.253, 2.067, 7.849], [3.823, 1.008, 9.693], [8.384, 1.045, 0.201]], "Si": [[0.968, 8.913, 6.794], [8.89, 7.71, 2.422], [0.393, 10.407, 10.736], [4.682, 4.888, 0.762], [3.22, 2.98, 4.175], [3.796, 7.481, 1.481], [6.297, 5.887, 8.977]], "Zr": [[0.125, 0.856, 3.497], [6.303, 9.309, 7.441], [10.1, 2.099, 0.592], [4.351, 7.127, 4.658], [1.268, 8.147, 3.682], [6.413, 3.964, 3.745], [7.62, 6.515, 5.69], [7.63, 4.788, 0.697], [1.324, 4.896, 2.546], [9.151, 7.803, 8.317], [9.47, 3.467, 3.886], [0.172, 4.717, 9.612], [2.806, 3.014, 9.328], [8.206, 3.984, 7.417], [7.269, 1.05, 1.948], [3.339, 10.702, 3.992], [4.709, 4.42, 6.795], [3.619, 7.292, 8.345], [6.207, 1.299, 5.541], [0.907, 7.6, 0.128], [3.49, 0.477, 7.592], [7.872, 9.508, 4.481]]}}, "run_times": ["melt and quench on the learned potential PET-MAD-S 1.6 (with VASP's single points, to correct its pressure), 6 runs (98 to 100 atoms): 6,020 to 6,456 s each on 4 vCPUs (AMD EPYC).", "r²SCAN+rVV10 relaxation in VASP, 6 runs (98 to 100 atoms): 497 to 1,499 s each on 16 vCPUs (AMD EPYC, Intel Xeon).", "r²SCAN response to a field in VASP, 4 runs (100 atoms): 2,902 to 3,713 s each on 16 vCPUs (AMD EPYC).", "r²SCAN+rVV10 force constants in VASP, 4 runs (100 atoms): 697 to 1,262 s each on 16 vCPUs (AMD EPYC, Intel Xeon).", "r²SCAN+rVV10 elastic constants in VASP, 6 runs (98 to 100 atoms): 1,297 to 2,314 s each on 16 vCPUs (AMD EPYC).", "HSE06 levels in VASP, 4 runs (100 atoms): 251 to 377 s each on 16 vCPUs (AMD EPYC, Intel Xeon).", "r²SCAN optical spectrum in VASP, 4 runs (100 atoms): 913 to 1,316 s each on 16 vCPUs (AMD EPYC)."]}